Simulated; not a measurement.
{"formula": "BaPt2Si", "space_group": "Pnma", "property": "orbital make-up of the electronic states", "method": {"name": "r²SCAN, with Löwdin's projections of the states", "program": "our DFT code", "known_error": "In our tests on 61 crystals, our DFT code and VASP agreed within 0.05 eV on a centre and 1 point on a share nine times in ten, but another choice of orbitals often changes a share by 10 to 60% of itself, and typically moves a centre by 0.1 eV, or by 0.3 for an early metal's d and 0.7 for a metal's p."}, "notes": ["Our DFT code projects the states on free atoms' orbitals, made orthogonal by Löwdin's method, and our own script averages over energy, so counts and shares are approximate.", "A shell's centre is the mean energy of the middle 80% of its filled states, over all its element's atoms, and its marks are the means around their 10% and 90% points. Its count includes its share of the bonds, so a formally empty shell has one too.", "Energies are from the Fermi level, and states are counted down to −12 eV, or −17 for Ba 5p and Si 3p. A shell may have gaps between its marks, so its centre is a mean and needn't be a level. Weight in a distant band can pull a mark far out, and the centre too.", "Densities of states are of both spins, and are converged to about 5%, except beside narrow peaks and in dips. Those at the Fermi level are averaged over about 0.1 eV, so beside a steep edge they take in its tail.", "The rest of the states lies in shells that aren't named, such as most elements' outer s, or in no orbital, as between the atoms. Most metals' empty p shells aren't projected on, so their neighbours' counts and shares take in part of that weight.", "The empty d shell of Ba is projected on for the shares, and not for the counts.", "The d shell of Ba is wide enough to take in part of the neighbours' states, so its weight at the Fermi level can be too high.", "These states are calculated without spin–orbit coupling, which would split Ba 5p and Pt 5d."], "structure": {"cell": {"a": 7.4, "b": 4.431, "c": 11.042}, "sites": [["Ba", "4c", 0.1439, 0.25, 0.1244], ["Pt", "4c", 0.1017, 0.25, 0.4392], ["Pt", "4c", 0.1645, 0.25, 0.8059], ["Si", "4c", 0.4706, 0.25, 0.8629]], "relaxed_in": "r²SCAN", "starting_structure": "a calculated one from the Alexandria database"}, "values": {"filled_shells": {"Ba 5p": {"electrons_per_atom": 6.0, "centre_eV": -13.55, "lower_mark_eV": -13.8, "upper_mark_eV": -12.7}, "Pt 5d": {"electrons_per_atom": 9.2, "centre_eV": -3.46, "lower_mark_eV": -5.5, "upper_mark_eV": -2.1}, "Si 3p": {"electrons_per_atom": 3.0, "centre_eV": -4.29, "lower_mark_eV": -6.6, "upper_mark_eV": -0.8}}, "states_at_the_fermi_level_per_eV_per_atom": 0.27, "mean_states_per_eV_per_atom_in_ranges_from_the_fermi_level": {"−1.5 to 0 eV": 0.35, "−0.3 to 0 eV": 0.28, "0 to 0.3 eV": 0.42, "0 to 1.5 eV": 0.48}, "shares_at_the_fermi_level_percent": {"Si 3p": 28, "Pt 5d": 27, "Ba 5d": 24, "the rest": 20}, "states_at_the_fermi_level_per_eV_per_atom_of_its_element": {"Ba 5d": 0.26, "Pt 5d": 0.15, "Si 3p": 0.3}}, "ground_state": {"method": "r²SCAN", "program": "our DFT code", "energy_above_hull_meV_per_atom": 25, "magnetic_order": "none"}, "notes_on_the_results": {"notes": ["Within 1.5 eV of the Fermi level the density of states, per eV and atom and averaged over about 0.1 eV, is highest (0.61) at +1.35 eV. Within 1.5 eV of the Fermi level it is lowest (0.23) at −0.05 eV."]}, "run_times": {"this_property": ["Our DFT code, r²SCAN single point with density of states, 2 runs (16 atoms, 160 k-points, 810-point k-mesh for the density of states): 55 to 59 s each on 16 vCPUs (AMD EPYC).", "Of these, the runs added for the analysis of the shells (methods run: r²SCAN) used 16 vCPU-minutes.", "Of these, the runs added for the analysis of the Fermi level (methods run: r²SCAN) used 15 vCPU-minutes.", "A calculation may also rest on runs that weren't added for it."]}}